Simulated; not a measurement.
{"formula": "SrCuMnSe3", "space_group": "P2_1/m", "property": "plasma frequency and Fermi velocity", "method": {"name": "r²SCAN", "program": "The DFT code and BoltzTraP2 26.3.1", "known_error": "In our tests on 28 metals, its plasma frequencies missed the measured ones by 13% in the median and were mostly too high, most of all in the magnets Fe and FeSn, at 1.7 and 2.6 times the measured."}, "notes": ["BoltzTraP2 interpolated the bands from 1570 irreducible k-points. The sums over the Fermi surface are at 300 K, without spin–orbit coupling. The plasma frequency is Drude's, unscreened. All electrons are taken to have one mean free path λ, which isn't calculated. Correlations that make electrons heavier are left out.", "These are the figures of the magnetic order that is given, and can change much with that order.", "The remaining notes are on the crystal's structure and ground state.", "Without a U, r²SCAN can turn an insulating sulfide or selenide with moments into a metal, as r²SCAN did GaV₄S₈ in our tests, though most such metals had no gap in HSE06 either.", "r²SCAN can give a metal moments that are too large, or that the real one lacks, and can choose the wrong order."], "values": {"plasma_frequency_eV": 1.3, "rms_fermi_velocity_1e5_m_per_s": 1.78, "resistivity_times_mean_free_path_1e-16_ohm_m2": 58.1, "lowest_plasma_frequency_eV": 1.01, "highest_plasma_frequency_eV": 1.57, "resistivity_times_mean_free_path_along_best_axis_1e-16_ohm_m2": 48.1, "resistivity_times_mean_free_path_along_worst_axis_1e-16_ohm_m2": 83.8, "spin_polarisation_of_current_percent": 86}, "structure": {"cell": {"a": 8.114, "b": 3.979, "c": 8.784, "beta": 106.17}, "sites": [["Sr", "2e", 0.1993, 0.25, 0.243], ["Cu", "2e", 0.0773, 0.25, 0.5842], ["Mn", "2e", 0.6746, 0.25, 0.1519], ["Se", "2e", 0.1091, 0.25, 0.8681], ["Se", "2e", 0.551, 0.25, 0.8512], ["Se", "2e", 0.7608, 0.25, 0.4588]], "relaxed_in": "r²SCAN", "starting_structure": "a calculated one from the Alexandria database"}, "ground_state": {"method": "r²SCAN", "program": "dft", "energy_above_hull_meV_per_atom": 64, "magnetic_order": "ferromagnetic"}, "notes_on_the_results": {"notes": ["The plasma frequency is 1.57 eV along b, 1.26 along c and 1.01 normal to the bc plane, with a root mean square of 1.30.", "The resistivity times λ is 48.1 × 10⁻¹⁶ Ω m² along b, 52.9 along c and 83.8 normal to the bc plane, with a harmonic mean of 58.1.", "The mean plasma frequency is 1.26 eV for the majority spin and 0.35 eV for the minority spin, which add in squares. In these sums the two spins have 0.43 and 0.04 states per eV and atom, with root-mean-square velocities of 1.79 and 1.66 × 10⁵ m/s. With one relaxation time, the current's spin polarisation is 86%, in favour of the majority spin."]}, "run_times": {"this_property": ["r²SCAN single point with band energies, 10 runs (12 atoms, 360 k-points, spin-polarised): from 46 s (bands at 88 k-points) to 79 s (bands at 523 k-points) on 16 vCPUs (AMD EPYC), summing to 10 min.", "BoltzTraP2, band interpolation and Boltzmann transport, 4 runs (12 atoms, 10 bands): from 4 s (88 irreducible k-points) to 14 s (1,570 irreducible k-points) on 4 vCPUs (AMD EPYC), summing to 26 s.", "Together these used 2.8 vCPU-hours."]}}